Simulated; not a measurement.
{"formula": "Pd3Pt", "space_group": "Pm-3m", "property": "optical response and colour of a metal", "method": {"name": "r²SCAN", "program": "dft", "known_error": "In our tests on 21 metals, its reflectance near 633 nm missed the measured one by 4 percentage points in the median, but by 19 to 28 in copper, TiN and AuAl₂, and in an earlier test by 38 in VN."}, "notes": ["The spectrum is that of independent particles, without local fields or spin–orbit coupling. The free electrons' damping isn't calculated, but taken as 0.1 eV. The transitions between bands are smeared by 0.1 eV, and their lifetimes, which would smooth peaks and dips, are left out.", "A reflectance is a flat surface's at normal incidence, and the colour is that of its mirror reflection in daylight. They and ε are means over polarisations. The film is free-standing and has that mean ε, and the sunlight is AM1.5G. The sphere is far smaller than the wavelength, and a value for a range is a mean over photon energy.", "These are the figures of the magnetic order that is given, and can change much with that order. The plasma energy and colour can be far off if the moments are false.", "The lowest plasmon is taken as the first energy at which ε₁ rises through zero with an ε₂ under 2, or under 5 if that zero is sharp.", "The remaining notes are on the crystal's structure and ground state.", "The magnetic orders were compared without spin–orbit coupling, which is strong on Pt, and can change which is lowest."], "caution": "The crystal's structure or ground state is in some doubt; see the notes after the results.", "values": {"unscreened_plasma_energy_of_free_electrons_eV": 7.15, "lowest_plasmon_eV": null, "interband_onset_eV": null, "reflectance_percent": {"450 nm": 69, "550 nm": 72, "633 nm": 76, "650 nm": 76}, "permittivity_at_633_nm": {"ε1": -20, "ε2": 20}, "interband_ε2": {"0.5 eV": 73, "0.75 eV": 56, "1 eV": 44, "1.25 eV": 36, "1.5 eV": 31, "2 eV": 18, "3 eV": 10, "5 eV": 4.3}, "plasmonic_quality_−ε1/ε2_at_633_nm": 1.0, "colour_CIELAB": {"L*": 88, "a*": 1, "b*": 3, "C*": 3}, "sunlight_absorbed_by_an_opaque_piece_percent": 23, "daylight_through_a_10_nm_film_percent": 20, "absorption_of_a_small_sphere_in_water_um2_per_um3": {"400 to 700 nm": 13, "700 to 1350 nm": 2.5}, "mean_interband_ε2_from_800_to_2500_nm": 46}, "structure": {"cell": {"a": 3.916}, "sites": [["Pd", "3c", 0, 0.5, 0.5], ["Pt", "1a", 0, 0, 0]], "relaxed_in": "r²SCAN", "starting_structure": "a calculated one from the Alexandria database"}, "ground_state": {"method": "r²SCAN", "program": "dft", "energy_above_hull_meV_per_atom": 4, "magnetic_order": "ferromagnetic"}, "notes_on_the_results": {"notes": ["The mean ε₁ first rises through zero at 7.72 eV, but with an ε₂ of 2.0 that is too damped to count as a plasmon. With such a loss a zero counts only if its width is under a fifth of its energy, and this one's width is 3.59 eV. The mean ε has no plasmon up to 24 eV.", "The mean ε₂ of the transitions between bands is already over 1 at 0.3 eV, the lowest energy that is looked at, so no onset is given.", "The absorption of a small sphere of it in water has no strong, clear peak between 0.5 and 5 eV, but rises to 121 μm² per μm³ by 5 eV. The sphere's plasmon needs ε₁ near −3.5 and a small ε₂.", "The remaining notes are on the crystal's structure and ground state.", "DFT often gives a metal weak moments that the real one lacks, so this one's may not be real.", "Spin–orbit coupling takes the ground state's largest spin moment from 0.42 to 0.27 μB."]}, "run_times": {"this_property": ["r²SCAN single point with independent-particle optics (4 atoms, 3,456 k-points, 78 bands, k·p interpolation between the k-points, spin-polarised): 2.0 min on 4 vCPUs (AMD EPYC)."]}}